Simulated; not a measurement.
{"formula": "K2MgF4", "space_group": "I4/mmm", "property": "infrared spectrum", "method": {"name": "r²SCAN, from the harmonic vibrations at Γ and the Born charges", "program": "dft", "known_error": "In our tests of r²SCAN on 200 measured infrared and Raman lines of 41 crystals, half of the frequencies were within 1.6% and nine in ten within 7%, soft ones worst, but no intensity was compared with a measurement."}, "notes": ["By symmetry, the optical modes are 2A1g + 2Eg, seen in Raman spectra alone; 3A2u + 4Eu, seen in infrared spectra alone; and B2u, seen in neither.", "Only a few kinds of bond are examined in naming a mode's motion, so it may also stretch others.", "The lines are at their harmonic, transverse frequencies. Stability away from Γ wasn't calculated. Intensities are areas, averaged over directions and for a mole of the formula as it's written. A relative one has the largest as 100, and is null where symmetry forbids the line. Brackets give the direction of the field that is absorbed. Only the main shares of the kinetic energy are given.", "The remaining notes are on the crystal's structure and ground state.", "The gap of a halide in r²SCAN is typically 25 to 35% too narrow, by our tests."], "caution": "Some of these results are doubtful; see the notes after them.", "values": {"infrared_active_lines": 7, "strongest_line_cm-1": 495, "its_intensity_km_per_mol": 341, "total_intensity_km_per_mol": 1372, "highest_polar_longitudinal_frequency_cm-1": 552, "lines": [{"frequency_cm-1": 117, "symmetry": "Eg", "relative_intensity": null, "raman_active": true, "kinetic_energy": "K 96%"}, {"frequency_cm-1": 148, "symmetry": "Eu (⊥ c)", "relative_intensity": 84, "raman_active": false, "kinetic_energy": "K 55%, F 38%"}, {"frequency_cm-1": 180, "symmetry": "A2u (∥ c)", "relative_intensity": 42, "raman_active": false, "kinetic_energy": "K 55%, F 38%"}, {"frequency_cm-1": 182, "symmetry": "Eu (⊥ c)", "relative_intensity": 1, "raman_active": false, "kinetic_energy": "F 96%"}, {"frequency_cm-1": 183, "symmetry": "Eg", "relative_intensity": null, "raman_active": true, "kinetic_energy": "F 96%"}, {"frequency_cm-1": 188, "symmetry": "A1g", "relative_intensity": null, "raman_active": true, "kinetic_energy": "K 99%"}, {"frequency_cm-1": 208, "symmetry": "B2u", "relative_intensity": null, "raman_active": false, "kinetic_energy": "F 100%"}, {"frequency_cm-1": 289, "symmetry": "Eu (⊥ c)", "relative_intensity": 86, "raman_active": false, "kinetic_energy": "F 57%, Mg 43%"}, {"frequency_cm-1": 339, "symmetry": "A2u (∥ c)", "relative_intensity": 0, "raman_active": false, "kinetic_energy": "F 91%"}, {"frequency_cm-1": 350, "symmetry": "A1g", "relative_intensity": null, "raman_active": true, "kinetic_energy": "F 99%", "motion": "stretches Mg–F"}, {"frequency_cm-1": 416, "symmetry": "A2u (∥ c)", "relative_intensity": 90, "raman_active": false, "kinetic_energy": "Mg 71%, F 29%", "motion": "stretches Mg–F"}, {"frequency_cm-1": 495, "symmetry": "Eu (⊥ c)", "relative_intensity": 100, "raman_active": false, "kinetic_energy": "F 67%, Mg 33%", "motion": "stretches Mg–F"}]}, "structure": {"cell": {"a": 3.959, "c": 13.126}, "sites": [["K", "4e", 0, 0, 0.3524], ["Mg", "2a", 0, 0, 0], ["F", "4c", 0, 0.5, 0], ["F", "4e", 0, 0, 0.1522]], "relaxed_in": "r²SCAN", "starting_structure": "a calculated one from the Materials Project"}, "ground_state": {"method": "r²SCAN", "program": "dft", "energy_above_hull_meV_per_atom": 0, "magnetic_order": "none"}, "notes_on_the_results": {"notes": ["The second strongest line, at 416 cm⁻¹, is 90% as strong as the strongest, so a small error could make them change places.", "The Born charges, as means over directions and each element's atoms, are 1.16 for K, 1.96 for Mg and −1.07 for F."]}, "run_times": {"this_property": ["r²SCAN DFPT Γ-point phonons, permittivity and Born charges with their ground state (7 atoms, 100 k-points, further k-points of its own for the field's response): 20 s on 4 vCPUs (AMD EPYC)."]}}